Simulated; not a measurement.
{"series": "Knocking Br, kicked with any ligands of its own, off bare monoclinic HfO₂(-111), along the normal, after a modification (added HBr)", "what_changes": "the coverage, and with it the site", "about": "These values are gathered from the members' own records, and the series may have further members that aren't given here. A pair of members is compared in the methods that have both. The methods disagree on it if two put it in opposite orders, each by more than any stated margin, and it's otherwise too close to tell if one is within that margin. Signs are counted likewise. A percentage is null where the mean size is within the margin. Agreement between methods doesn't show that they're right.", "quantities": [{"quantity": "the least kick that takes it off, in eV", "methods_and_checks": ["Molecular dynamics in r²SCAN in VASP, on few k-points, with each threshold found to within 3%. Where surfaces are compared, each has one site, chosen for its few bonds to the host, and beside a foreign atom if any is. It needn't be the easiest site. A group's atoms all get the same velocity, and the threshold for a recoil of just one of them could be quite different. A sample was searched again in other functionals. Three thresholds in r²SCAN were checked against electron-beam damage. A threshold's largest part is the energy to free an atom, which was checked by 24 elements' cohesive energies, without zero-point or spin–orbit terms. In r²SCAN those are a mean of 0.36 eV (6%) off, and the differences between elements 0.51 eV (25%), of which 94% have the right sign. The three thresholds meet the marks that were set beforehand, and those differences miss theirs, of 20%. Neither check has a surface of this sort, so it's unchecked."], "members": [{"member": "1 in the cell, or 0.8 per nm²: Br from atom 109, with 3 bonds to Hf", "note": "Its own record lists doubts.", "r²SCAN": 5.49, "PBEsol": 5.28, "RPBE": 4.72}, {"member": "9 in the cell, or 6.9 per nm²: HBr from atom 120, with 0 bonds to the rest", "r²SCAN": 0.301}]}, {"quantity": "the frozen removal energy, in eV", "methods_and_checks": ["In VASP, on few k-points. The energy to take the kicked atoms far away with every atom frozen, theirs and the slab's, as single points on the r²SCAN structure. The slab and the free atoms are each neutral, and each the lowest that a few starting spins led to. The other methods start from r²SCAN's electronic states, and only rVV10 has long-range dispersion. Nothing relaxes, so it's more than a desorption energy. It can't be measured."], "members": [{"member": "1 in the cell, or 0.8 per nm²: Br from atom 109, with 3 bonds to Hf", "note": "Its own record lists doubts.", "r²SCAN": 5.05, "r²SCAN+rVV10": 5.2, "PBEsol": 5.07, "RPBE": 4.48, "HSE06": 4.9}, {"member": "9 in the cell, or 6.9 per nm²: HBr from atom 120, with 0 bonds to the rest", "r²SCAN": 0.36, "r²SCAN+rVV10": 0.48, "PBEsol": 0.43, "RPBE": 0.13, "HSE06": 0.28}], "agreement": {"margin": 0.1, "all methods": {"on_each_member's_sign": {"agree": 2, "disagree": 0}, "on_each_pair's_order": {"agree": 1, "disagree": 0}}, "r²SCAN+rVV10 against r²SCAN": {"on_each_member's_sign": {"agree": 2, "disagree": 0}, "on_each_pair's_order": {"agree": 1, "disagree": 0}, "mean_difference": 0.135, "mean_absolute_difference_as_percent_of_the_mean_size": 5.0, "mean_absolute_difference_in_changes_between_members_as_percent_of_their_mean_size": 0.6}, "PBEsol against r²SCAN": {"on_each_member's_sign": {"agree": 2, "disagree": 0}, "on_each_pair's_order": {"agree": 1, "disagree": 0}, "mean_difference": 0.045, "mean_absolute_difference_as_percent_of_the_mean_size": 1.7, "mean_absolute_difference_in_changes_between_members_as_percent_of_their_mean_size": 1.1}, "RPBE against r²SCAN": {"on_each_member's_sign": {"agree": 2, "disagree": 0}, "on_each_pair's_order": {"agree": 1, "disagree": 0}, "mean_difference": -0.4, "mean_absolute_difference_as_percent_of_the_mean_size": 14.8, "mean_absolute_difference_in_changes_between_members_as_percent_of_their_mean_size": 7.2}, "HSE06 against r²SCAN": {"on_each_member's_sign": {"agree": 2, "disagree": 0}, "on_each_pair's_order": {"agree": 1, "disagree": 0}, "mean_difference": -0.115, "mean_absolute_difference_as_percent_of_the_mean_size": 4.3, "mean_absolute_difference_in_changes_between_members_as_percent_of_their_mean_size": 1.5}}}]}